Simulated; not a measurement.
{"material": "amorphous Si₇₄N₂₆ at 2.586 g/cm³", "nominal_atomic_percent": {"N": 26.0, "Si": 74.0}, "how_its_cells_were_made": "Learned potentials (NEPs) cooled 6 melts of about 100 atoms (starting temperature 2700 to 3300 K) at 4.7 to 23 K/ps, at the stated density. Of several coolings of each, the amorphous one of lowest energy was annealed by the learned potential PET-MAD. The amorphous ones were 6 from NEP89. VASP, in r²SCAN+rVV10 without spin, then relaxed each glass's atoms at 0 K. Springs hindered gas molecules from forming while it was hot. The density is an input. So fast a quench leaves far more dangling bonds than a real film has, and the composition may really crystallise or unmix.", "cell": "Number 3 of 6. One cell's values scatter about the glass's.", "atoms_in_the_cell": {"N": 26, "Si": 74}, "structure": {"method": "A learned potential's quench, last relaxed in r²SCAN+rVV10 by our DFT code.", "cubic_cell_side_angstrom": 11.618, "positions_angstrom": {"N": [[0.31, 9.36, 0.41], [3.88, 11.11, 1.73], [3.02, 9.83, 4.32], [8.37, 1.61, 2.04], [6.61, 4.06, 5.34], [2.95, 9.15, 11.17], [8.52, 8.83, 1.59], [10.8, 1.39, 3.4], [5.32, 10.63, 11.04], [1.87, 4.18, 3.86], [7.73, 10.9, 3.13], [6.33, 1.47, 6.36], [4.23, 2.87, 4.85], [5.9, 1.34, 0.99], [6.31, 3.61, 2.55], [3.77, 0.44, 5.9], [2.32, 8.86, 2.18], [8.28, 1.86, 4.62], [10.13, 11.15, 1.57], [1.66, 1.52, 4.68], [1.11, 11.26, 2.58], [7.95, 11.12, 0.01], [3.29, 2.1, 2.35], [8.77, 2.86, 7.08], [5.7, 1.0, 3.64], [4.39, 5.25, 3.53]], "Si": [[2.63, 10.45, 2.74], [7.48, 0.93, 3.43], [10.09, 1.24, 1.84], [11.5, 10.14, 1.92], [9.94, 5.56, 7.89], [6.07, 1.83, 9.56], [2.72, 1.0, 10.52], [9.19, 10.44, 6.2], [6.86, 5.17, 1.85], [10.89, 8.45, 8.77], [8.03, 4.32, 0.05], [7.51, 2.66, 5.93], [6.62, 9.85, 7.95], [3.72, 10.72, 11.62], [6.97, 3.95, 9.69], [0.65, 8.75, 6.87], [2.73, 5.52, 3.19], [0.96, 7.32, 4.96], [6.45, 7.43, 10.9], [2.67, 2.64, 3.88], [8.35, 6.0, 3.49], [3.96, 6.43, 8.64], [9.9, 2.44, 4.38], [11.19, 4.9, 1.41], [5.43, 3.93, 4.02], [10.97, 2.83, 9.85], [9.75, 5.99, 11.57], [3.14, 4.53, 9.67], [10.23, 4.62, 3.54], [5.05, 1.3, 5.23], [4.76, 6.98, 3.16], [11.09, 1.03, 8.35], [6.43, 0.29, 11.31], [3.91, 2.41, 8.94], [11.03, 8.7, 3.71], [11.32, 10.33, 5.38], [7.13, 2.58, 1.38], [8.71, 8.76, 7.73], [3.68, 10.35, 5.85], [10.47, 2.46, 6.6], [7.97, 6.59, 7.38], [7.66, 9.79, 4.5], [2.73, 8.15, 3.71], [6.77, 0.58, 7.8], [8.98, 10.26, 10.42], [2.4, 2.51, 0.82], [8.82, 8.2, 3.21], [0.56, 5.02, 4.76], [8.98, 3.63, 8.67], [1.17, 11.39, 9.24], [2.42, 9.87, 7.84], [3.45, 8.61, 9.52], [1.78, 8.44, 0.63], [0.1, 4.39, 6.92], [3.33, 5.96, 6.43], [9.0, 11.57, 8.31], [7.14, 5.74, 5.43], [3.3, 4.74, 0.33], [11.12, 6.34, 9.71], [3.48, 3.46, 6.6], [8.57, 8.07, 0.02], [2.24, 1.35, 6.4], [11.49, 2.71, 0.56], [6.29, 6.08, 8.99], [5.25, 7.08, 5.49], [5.75, 9.31, 5.88], [1.61, 6.09, 1.14], [8.5, 10.56, 1.59], [0.51, 0.47, 3.99], [4.69, 0.98, 2.18], [0.87, 4.52, 9.12], [11.33, 10.03, 10.51], [5.58, 9.32, 9.92], [5.12, 6.38, 0.92]]}}, "density": {"method": "It's an input.", "g_per_cm3": 2.59}, "pressure": {"method": "The static pressure at that density, in r²SCAN+rVV10 by our DFT code.", "known_error": "It was within 1.5 GPa of VASP's in 19 films. It depends on the quench, and isn't a prediction of a deposited film's stress.", "gpa": 0.9}, "thermal_conductivity": {"method": "Calculated by the harmonic theory of Allen and Feldman, in r²SCAN+rVV10 without spin, by our plane-wave PAW DFT code. That relaxed the cell's atoms again at its volume, to 0.003 eV/Å, and found its force constants by perturbation theory, at 500 eV and the k-point (¼, ¼, ¼). They were interpolated to 4×4×4 wavevectors, with the long-ranged forces of the Born charges. A mode's diffusivity sums its couplings to the others by the heat flux, and we gave that sum's delta function a Gaussian's standard deviation of 1.3 meV, which is four spacings of the lower half of the modes. The modes have Bose–Einstein statistics, and the structure is frozen at every temperature. Anharmonicity, the long free paths of sound waves, any electrons' heat and a film's interfaces are left out.", "known_error": "It failed its check, and can read far too low. For 17 films of silicon nitride, silicon and carbon at room temperature, it gave a median 0.7 of the measured value, and 0.4 to 1.0 for eight in ten. It told them apart no better than one constant does. Hydrogenated silicon came out at a third of the measured value, and a bulk diamond-like carbon at under a tenth. Three carbon films read 0.8 to 1.5 at room temperature, and 0.4 to 0.9 at 100 K.", "cautions": ["Some of these results are doubtful; see the notes after them."], "at_300_k_w_per_m_k": 0.831, "along_x_y_and_z_at_300_k_w_per_m_k": [0.85, 0.823, 0.819], "by_temperature_w_per_m_k": {"100 K": 0.432, "150 K": 0.607, "200 K": 0.716, "250 K": 0.785, "300 K": 0.831, "400 K": 0.884, "500 K": 0.912, "600 K": 0.929}, "notes_on_the_results": {"cautions": ["In this cell, halving or doubling the Gaussian changes the value at 100 K by 16%."]}}, "dielectric_response": {"method": "Perturbation theory in r²SCAN+rVV10 by our DFT code, on a shifted 2×2×2 mesh, with the ions' part from the harmonic modes at Γ. One soft mode can dominate that part in a cell.", "known_error": "These weren't checked against measurements, and defect levels in a quenched cell's gap can inflate them. In 16 cells the electronic constant was a median 7% above that of a method in VASP, and the static one 11%.", "electronic_dielectric_constant": 12.5, "static_dielectric_constant": 15.4, "mean_born_charges_e": {"N": -3.29, "Si": 1.16}}, "run_times": ["r²SCAN+rVV10 relaxation, perturbation theory with a field and Allen–Feldman sums in our DFT code (100 atoms): 857 s on 16 vCPUs (AMD EPYC)."]}